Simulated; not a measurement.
{"formula": "RbK2BAs2", "space_group": "C2/c", "property": "orbital make-up of the electronic states", "method": {"name": "r²SCAN+rVV10, with Löwdin's projections of the states", "program": "our DFT code", "known_error": "In our tests on 61 crystals, our DFT code and VASP agreed within 0.05 eV on a centre and 1 point on a share nine times in ten, but another choice of orbitals often changes a share by 10 to 60% of itself, and typically moves a centre by 0.1 eV, or by 0.3 for an early metal's d and 0.7 for a metal's p."}, "notes": ["Our DFT code projects the states on free atoms' orbitals, made orthogonal by Löwdin's method, and our own script averages over energy, so counts and shares are approximate.", "A shell's centre is the mean energy of the middle 80% of its filled states, over all its element's atoms, and its marks are the means around their 10% and 90% points. Its count includes its share of the bonds, so a formally empty shell has one too.", "Energies are from the valence-band top, and states are counted down to −17 eV. A shell may have gaps between its marks, so its centre is a mean and needn't be a level. Weight in a distant band can pull a mark far out, and the centre too.", "The shares of the highest filled and the lowest empty state are means over any states that are degenerate with them. Those within 0.3 eV can differ, since a flatter band nearby can outweigh that state.", "These states are calculated without spin–orbit coupling, which would split Rb 4p.", "The remaining notes are on the crystal's structure and ground state.", "The gap in r²SCAN+rVV10 is typically 20 to 30% too narrow, by our tests."], "caution": "Some of these results are doubtful; see the notes after them.", "values": {"filled_shells": {"Rb 4p": {"electrons_per_atom": 6.0, "centre_eV": -11.75, "lower_mark_eV": -11.9, "upper_mark_eV": -11.5}, "K 3p": {"electrons_per_atom": 6.0, "centre_eV": -14.52, "lower_mark_eV": -14.6, "upper_mark_eV": -14.4}, "B 2p": {"electrons_per_atom": 2.5, "centre_eV": null, "lower_mark_eV": null, "upper_mark_eV": -1.9}, "As 4s": {"electrons_per_atom": 1.6, "centre_eV": -9.67, "lower_mark_eV": -11.2, "upper_mark_eV": -4.1}, "As 4p": {"electrons_per_atom": 4.1, "centre_eV": -1.61, "lower_mark_eV": -4.1, "upper_mark_eV": -0.3}}, "shares_within_0.3_eV_of_the_valence_band_top_percent": {"As 4p": 94, "B 2p": 1, "the rest": 5}, "shares_within_0.3_eV_of_the_conduction_band_bottom_percent": {"B 2p": 20, "As 4s": 9, "As 4p": 6, "the rest": 64}, "shares_of_the_highest_filled_state_percent": {"As 4p": 97, "the rest": 3}, "shares_of_the_lowest_empty_state_percent": {"As 4s": 21, "the rest": 79}}, "structure": {"cell": {"a": 9.75, "b": 8.974, "c": 9.298, "beta": 111.42}, "sites": [["Rb", "4e", 0, 0.1502, 0.25], ["K", "8f", 0.2037, 0.4481, 0.9827], ["B", "4e", 0, 0.7779, 0.25], ["As", "8f", 0.1329, 0.226, 0.6479]], "relaxed_in": "r²SCAN+rVV10", "starting_structure": "a calculated one, made by putting other elements into a structure from the Materials Project or the Crystallography Open Database and relaxing it with the learned potential PET-OMat"}, "ground_state": {"method": "r²SCAN+rVV10", "program": "our DFT code", "energy_above_hull_meV_per_atom": 0, "magnetic_order": "none"}, "notes_on_the_results": {"notes": ["Part of B 2p lies far down, among the s bands, which pull its lower mark down to −10.1 eV, and can pull its centre too, which comes out at −3.61 eV, so neither is given as a value.", "The highest energy at which Rb 4p holds most of the states is −11.63 eV, and the next band begins 0.45 eV above that. The highest energy at which K 3p holds most of the states is −14.43 eV, and the next band begins 2.50 eV above that.", "The rest of the states lies in shells that aren't named, such as most elements' outer s, or in no orbital, as between the atoms. At the conduction-band bottom it is so large that the named shells are a poor description. Most metals' empty p shells aren't projected on, so their neighbours' counts and shares take in part of that weight."]}, "run_times": {"this_property": ["Our DFT code, r²SCAN+rVV10 single point with density of states (12 atoms, 48 k-points, 567-point k-mesh for the density of states): 33 s on 16 vCPUs (AMD EPYC)."]}}